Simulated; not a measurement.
{"formula": "Sc4Mg3Ag", "space_group": "P4/mmm", "property": "Bader charges", "method": {"name": "r²SCAN, with Bader's analysis of the density", "program": "our DFT code", "known_error": "In our tests on over 100 crystals, our DFT code's and VASP's mean charges of an element differed by 0.01 e in the median, and by about 0.3 e at most, in perchlorates, where our DFT code's match a calculation with all the electrons."}, "notes": ["Sites are numbered by element in the order of the structure's list, and are given only where an element's atoms differ by 0.05 e or more.", "A Bader charge is not an oxidation state: in a salt it's usually smaller, and in an alloy it also counts how the atoms share the space.", "Our own script averages the atoms' charges, and gives any maximum of the density on a bond between two like atoms of a non-metal or metalloid to those atoms.", "Electrons between the atoms, as in an electride, count as an atom's unless the density has a maximum there."], "caution": "The crystal's structure or ground state is in some doubt; see the notes after the results.", "structure": {"cell": {"a": 3.531, "c": 14.33}, "sites": [["Sc", "2g", 0, 0, 0.1301], ["Sc", "2g", 0, 0, 0.3866], ["Mg", "1c", 0.5, 0.5, 0], ["Mg", "2h", 0.5, 0.5, 0.2562], ["Ag", "1d", 0.5, 0.5, 0.5]], "relaxed_in": "r²SCAN", "starting_structure": "a calculated one from the Alexandria database"}, "values": {"mean_charges_e": {"Sc": 1.09, "Mg": -0.75, "Ag": -2.11}, "charges_of_unlike_sites_e": {"Sc1": 0.91, "Sc2": 1.26, "Mg1": -0.81, "Mg2": -0.72}, "mean_basin_volumes_Å3": {"Sc": 16.6, "Mg": 26.4, "Ag": 33.3}}, "ground_state": {"method": "r²SCAN", "program": "our DFT code", "energy_above_hull_meV_per_atom": 5, "magnetic_order": "antiferromagnetic", "kind_of_order_is_decided_in_this_method": false}, "notes_on_the_results": {"notes": ["The remaining notes are on the crystal's structure and ground state.", "The magnetic order is undecided, since the lowest states are too close to rank with confidence. DFT often gives a metal weak moments that the real one lacks, so this one's may not be real."]}, "run_times": {"this_property": ["Our DFT code, r²SCAN single point with Bader charges (8 atoms, 484 k-points, spin-polarised): 84 s on 4 vCPUs (AMD EPYC)."]}}